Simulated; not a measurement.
{"formula": "KAl(SeO4)2", "space_group": "P-3", "property": "relaxed structure and formation energy", "method": {"name": "r²SCAN", "program": "dft", "known_error": "On oxides and halides in our tests, it missed measured formation enthalpies by 0.07 eV per atom and volumes by 1% on average. Its competing phases and elements may have used any of our builds. Put on one zero, their energies agreed within 0.13 meV per atom in nine of ten, but about one magnetic run in fifty ended in another state."}, "notes": ["A learned potential took the relaxation's first steps, and DFT finished it. No distortion of lower symmetry was looked for, except any that an order of spins or orbitals brings, so the crystal may be unstable against one.", "The hull is built from a list of measured and predicted phases of these elements, in the same method. Most of those were relaxed by a learned potential and then loosely by DFT, which in a few left the potential's cell as it was.", "A label such as O1 counts that element's sites, in the structure's order.", "The formation energy is relative to bcc K, fcc Al, trigonal Se and O₂ molecules.", "The gap in r²SCAN is typically 20 to 30% too narrow, by our tests."], "values": {"formation_energy_eV_per_atom": -1.499, "energy_above_hull_meV_per_atom": 0, "cohesive_energy_eV_per_atom": 4.18, "band_gap_eV": 4.53, "gap_is_direct": false, "least_direct_gap_eV": 4.69, "density_g_per_cm3": 3.44, "volume_Å3_per_atom": 14.14, "magnetic_order": "none", "dimensions_of_bonding": 3, "is_polar": false, "nearest_neighbours_Å": {"Se–O": 1.61, "Al–O": 1.89, "K–O": 2.94}, "neighbours": {"K": "12 O (6 at 2.94 and 6 at 3.33 Å)", "Al": "6 O at 1.89 Å [AlO₆ octahedron]", "Se": "4 O (1 at 1.61 and 3 at 1.65 Å) [SeO₄ tetrahedron]", "O1": "1 Se at 1.61 Å and 3 K at 2.94 Å", "O2": "1 Se at 1.65 Å, 1 Al at 1.89 Å (Se–O–Al 135°) and 1 K at 3.33 Å"}, "shortest_distances_of_other_pairs_Å": {"K–Se": 3.73}, "lowest_mixture_of_other_formulas": [{"formula": "Al2(SeO4)3", "space_group": "R-3", "share_of_atoms": 0.708, "formation_energy_eV_per_atom": -1.421, "structure_is_from": "the Materials Project"}, {"formula": "K2SeO4", "space_group": "Pnma", "share_of_atoms": 0.292, "formation_energy_eV_per_atom": -1.55, "structure_is_from": "the Materials Project"}], "energy_above_that_mixture_meV_per_atom": -40}, "structure": {"cell": {"a": 4.891, "c": 8.192}, "sites": [["K", "1a", 0, 0, 0], ["Al", "1b", 0, 0, 0.5], ["Se", "2d", "1/3", "2/3", 0.2973], ["O", "2d", "1/3", "2/3", 0.1002], ["O", "6g", 0.0381, 0.3271, 0.3621]], "relaxed_in": "r²SCAN", "before_relaxation": {"source": "a calculated one, made by putting other elements into a structure from the Materials Project or the Crystallography Open Database and relaxing it with the learned potential PET-OMat", "space_group": "P-3", "cell": {"a": 4.974, "c": 8.471}, "sites": [["K", "1a", 0, 0, 0], ["Al", "1b", 0, 0, 0.5], ["Se", "2d", "1/3", "2/3", 0.3015], ["O", "2d", "1/3", "2/3", 0.1074], ["O", "6g", 0.0392, 0.3243, 0.3641]]}}, "notes_on_the_results": {"notes": ["Through its 6 O, Al shares corners with 6 Se. Through its 4 O, Se shares corners with 3 Al. That count leaves out K.", "Another structure of this formula, one from OQMD in space group C2/m, is level with the crystal, and has nearly the same volume.", "No moments survive from a start with parallel spins.", "The band gap is indirect, from A to Γ. The least direct gap lies at Γ."]}, "run_times": {"relaxation_and_ground_state": ["The learned potential PET-MAD, first guess at the structure, which DFT may not use (12 atoms): 9 s on 4 vCPUs (AMD EPYC).", "r²SCAN single point, 2 runs (12 atoms): 8 s (75 k-points, spin-polarised) and 9 s (288 k-points) on 4 vCPUs (Intel Xeon).", "r²SCAN relaxation (12 atoms, 75 k-points, 6 steps): 9 s on 4 vCPUs (Intel Xeon).", "r²SCAN single point with band energies, 3 runs (12 atoms, 75 k-points): from 7 s (bands at 18 k-points) to 17 s (bands at 95 k-points) on 4 vCPUs (Intel Xeon), summing to 32 s.", "Together these used 4.5 vCPU-minutes."]}}